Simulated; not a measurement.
{"formula": "CsYbS2", "space_group": "P6_3/mmc", "property": "band gap", "method": {"name": "HSE06, without phonons or spin–orbit coupling", "program": "dft", "known_error": "We have no test on such magnets, and in our tests on 44 magnetic insulators of 3d metals HSE06 missed the measured gap by 0.7 eV on average."}, "notes": ["Whether the gap is direct is judged in the zone of the magnetic cell, which is twice as large as the crystal's primitive cell and folds its bands.", "HSE06 with spin–orbit coupling isn't set up here for magnets.", "Spin–orbit coupling, which is left out, splits a partly filled f shell, and may change this gap markedly.", "The remaining notes are on the crystal's structure and ground state.", "r²SCAN binds trivalent Yb too weakly, by about 0.6 eV for each Yb atom beyond its usual error, and divalent YbCl₂ by 0.4, in our tests against measurement. It also puts Yb's filled 4f levels too high, which narrows the gap of a compound of divalent Yb or closes it.", "r²SCAN+rVV10 can give a metal moments that are too large, or that the real one lacks, and can choose the wrong order."], "caution": "The crystal's structure or ground state is in some doubt; see the notes after the results.", "structure": {"cell": {"a": 4.035, "c": 15.827}, "sites": [["Cs", "2c", "1/3", "2/3", 0.25], ["Yb", "2a", 0, 0, 0], ["S", "4f", "1/3", "2/3", 0.5895]], "relaxed_in": "r²SCAN+rVV10", "starting_structure": "a calculated one from the Materials Project"}, "values": {"band_gap_eV": 2.3, "gap_type": "indirect", "least_direct_gap_eV": 2.4, "band_gap_with_spin_orbit_eV": null, "sizes_of_the_largest_moments_within_atomic_spheres_μB": {"Yb": 0.97}}, "ground_state": {"method": "r²SCAN+rVV10", "program": "dft", "energy_above_hull_meV_per_atom": 0, "band_gap_eV": 0.0, "band_gap_with_spin_orbit_eV": 0.0, "magnetic_order": "antiferromagnetic"}, "notes_on_the_results": {"notes": ["The structure was relaxed as a metal's, since r²SCAN+rVV10 leaves it no gap.", "The remaining notes are on the crystal's structure and ground state.", "With an open 4f shell on Yb, the crystal may really have a gap: in our tests r²SCAN left none in NaYbS₂, to which HSE06 gave 2.2 eV."]}, "run_times": {"this_property": ["HSE06 single point with band energies, 2 runs (16 atoms, 32 k-points, bands at 4 k-points, spin-polarised): 12 min each on 32 vCPUs (AMD EPYC)."]}}